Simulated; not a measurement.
{"formula": "NiPt6Al2", "space_group": "Fmmm", "property": "magnetic ground state among collinear orders", "method": {"name": "r²SCAN", "program": "dft", "known_error": "On metals of V to Ni other than oxides and halides in our tests, it told rightly whether a magnet has a net moment or is an antiferromagnet in 82 of 96, made strong magnets' net moments 14% too large on average, and gave moments to 13 of 22 that have no magnetic order. Its competing phases and elements may have used any of our builds. Put on one zero, their energies agreed within 0.13 meV per atom in nine of ten, but about one magnetic run in fifty ended in another state."}, "notes": ["The moments are spins alone, and a site's is that within a sphere whose radius is about 0.4 of its atom's shortest bond.", "A label such as Pt1 counts that element's sites, in the structure's order.", "The values with spin–orbit coupling rest on a further run, with no atom moved and the spins started along c. All the others leave it out.", "Plain r²SCAN's moments in the antiferromagnetic metals that we tested were about right where the measured ones are large, but 1 to 2 μB too high where those are about 2 μB or less. Plain r²SCAN also gives moments, small or large, to many metals that have no magnetic order."], "caution": "Some of these results are doubtful; see the notes after them.", "values": {"magnetic_order": "antiferromagnetic", "kind_of_order_is_decided_in_this_method": true, "net_moment_μB_per_formula_unit": 0.0, "site_moments_μB": {"Ni": [0.7, -0.7], "Pt1": [0.06, -0.06]}, "with_spin_orbit": {"sizes_of_spin_moments_μB": {"Ni": 0.66}}, "without_it_on_the_same_k_points": {"sizes_of_spin_moments_μB": {"Ni": 0.7}}, "list_of_orders": [{"order": "the ground state's order (spins opposed in none of the Ni–Ni pairs at 3.92 Å, all at 5.88 Å and none at 6.21 Å)", "energy_meV_per_magnetic_atom": -19.6}, {"order": "spins opposed in none of the Ni–Ni pairs at 3.92 Å, all at 5.88 Å and all at 6.21 Å", "energy_meV_per_magnetic_atom": -13.6}, {"order": "spins opposed in none of the Ni–Ni pairs at 3.92 Å, none at 5.88 Å and all at 6.21 Å", "energy_meV_per_magnetic_atom": -9.2}, {"order": "spins opposed in all of the Ni–Ni pairs at 3.92 Å, half at 5.88 Å and half at 6.21 Å", "energy_meV_per_magnetic_atom": -0.2}, {"order": "parallel spins", "energy_meV_per_magnetic_atom": 0}]}, "structure": {"cell": {"a": 3.918, "b": 11.129, "c": 11.764}, "sites": [["Ni", "4a", 0, 0, 0], ["Pt", "8h", 0, 0.3413, 0], ["Pt", "16m", 0, 0.1526, 0.1682], ["Al", "8i", 0, 0, 0.3423]], "relaxed_in": "r²SCAN", "starting_structure": "a calculated one from the Alexandria database"}, "ground_state": {"method": "r²SCAN", "program": "dft", "energy_above_hull_meV_per_atom": 5}, "notes_on_the_results": {"notes": ["By their coarse meshes of k-points, the list's energies can be several meV off.", "Spins are parallel out to 3.92 Å, and opposed in all of the Ni–Ni pairs at 5.90 Å and in none at 6.20 Å. The spins form alternating (010) layers, 5.6 Å apart.", "This is the lowest state found from six collinear starts. The list's distances and energies, per Ni, are from rougher runs with fewer k-points, on the structure relaxed from parallel spins. With the two compared states relaxed and with the full k-points, this state lies 18.1 meV per Ni below parallel spins. The list leaves out the state without moments, which lies at +19.4."]}}